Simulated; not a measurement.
{"material": "amorphous SiO₂/largely crystalline HfO₂ with an oxide layer of 75% Rb and 25% Ti", "family": "dipole layers between amorphous silica and largely crystalline hafnia", "design": {"dopant": "Ti", "codopant": "Rb", "share": 75}, "added_cations_1e14_per_cm2": {"Rb": 5.44, "Ti": 1.81}, "method": "Learned potentials made this structure. NEP89 quenched the two films, and PET-MAD relaxed them, and then, with every mass set to 25 u, melted the middle of the stack at 5000 K, held it at 3200 K for 4.5 ps, cooled it to 1400 K in 9 ps and then to 100 K, and relaxed it. r²SCAN at 500 eV (PAW, Γ point, dipole correction) then relaxed it for up to 12 steps, towards 0.12 eV/Å. Atoms tagged 0 stayed where the potentials put them, and those tagged 2 moved as one body. The undoped stacks' and crystalline oxides' values were calculated beforehand in the DFT code, with the same PAW files. A threshold shift is the vacuum step of a blank, which is the same stack with a layer of HfO₂, less this stack's.", "check_against_measurements": "This method missed its check: for six elements, differences between mean shifts were 0.32 V off, where 0.25 was allowed and predicting no change gives 0.44. That supports a large change's direction, and not its size. The other quantities are unchecked. No measured shift was compared for Rb. Measured with Ti alone, in other stacks: about +0.25 V for 1 nm of its oxide (Maeng et al., Applied Physics Letters 96, 082905, 2010).", "limits": "There is no silicon channel, gate metal or fixed charge, and the layer was put at the interface by hand. The potentials have no explicit long-range electrostatics. PET-MAD's energies favour large dipoles more than r²SCAN's do, so it probably exaggerates differences between layers. The slab's free faces can set its gap. The melt's height is fixed by an assumed volume for each oxide, which the added thickness mostly repeats.", "note": "This is one small glass. Its step scatters from glass to glass by 0.6 to 1.2 V, depending on the layer, so only the mean of many is a prediction. A state's shares are as the DFT code divides it among the atoms, and another division would give other shares.", "zero_of_the_shifts": "The blank only adds HfO₂ to HfO₂, which should shift nothing, yet its vacuum step lies 0.26 ± 0.05 V from that of the stack with no layer, for an unknown cause. So the zero of these shifts is unsure by about that much, and those from the blank were mostly more negative than the measured ones.", "threshold_shift_of_all_cells_V": {"mean": -1.564, "standard_error": 0.106, "cells": 126, "mean_from_the_stack_with_no_layer": -1.302}, "r2SCAN": {"vacuum_step_hafnia_less_silica_eV": 1.451, "slab_gap_eV": 2.34, "highest_filled_state_shares": {"O": 0.9, "Si": 0.0, "Hf": 0.05, "Rb": 0.05, "Ti": 0.0}, "lowest_empty_state_shares": {"O": 0.7, "Si": 0.21, "Hf": 0.0, "Rb": 0.08, "Ti": 0.0}, "threshold_shift_V": -3.374, "largest_force_left_eV_per_angstrom": 0.447, "dopants": {"Rb": {"effective_coordination_number": 5.04, "oxygen_bond_angstrom": 2.882, "share_of_its_oxygens_on_Si": 0.46, "share_of_its_oxygens_on_Hf": 0.5}, "Ti": {"effective_coordination_number": 3.82, "oxygen_bond_angstrom": 1.81, "share_of_its_oxygens_on_Si": 0.12, "share_of_its_oxygens_on_Hf": 0.75}}, "Si_O_Si_bridges": 48, "oxygens_on_one_Si": 1, "O_O_bonds": 0}, "structure_from_the_learned_potentials": {"cell_angstrom": [10.5, 10.5, 29.0], "elements": "O O O O O Si O Si O O O O Si O Si O Si O Si O O O O Si O Si Si Si O Si O O O Si O Si Si O Si Si O O Si O O Si O Si O O O O O O O Si Si O O O O Si O O O O O O Si O O Si O O O O Hf O Hf Hf Hf Hf O O O O O O O Hf O O O O O O Hf O Hf Hf O O O O O O Hf O O O O Hf O Hf O O O Hf O Hf O O O O Hf O O O O O Hf Hf Hf O O Hf Hf O O Hf O Hf Hf Hf O O Rb Rb O O O Ti Rb O Ti Rb O Rb Rb", "tags": "111010001010100110011111111010010001111111010010001100111010000001000010112111222221212221211121221211112122112121212222221122122212111112112112111111111111111", "positions_angstrom": [[4.008, 2.027, 9.961], [2.625, 7.81, 9.881], [5.857, 5.887, 11.426], [7.817, 4.798, 7.889], [0.093, 4.138, 12.001], [1.522, 1.25, 6.139], [5.402, 3.393, 7.632], [4.64, 0.647, 6.27], [6.255, 10.087, 12.872], [2.52, 8.545, 5.319], [4.187, 4.773, 9.657], [1.077, 5.396, 6.619], [4.323, 0.571, 9.292], [9.558, 6.74, 7.85], [8.636, 4.002, 6.733], [9.443, 1.047, 9.311], [2.956, 7.758, 11.478], [3.071, 0.876, 6.024], [10.462, 2.067, 8.492], [4.149, 8.75, 11.948], [1.673, 8.257, 12.35], [7.683, 6.761, 9.77], [4.14, 0.962, 12.334], [9.769, 5.36, 11.347], [10.413, 1.474, 11.703], [0.127, 8.328, 11.818], [5.02, 10.129, 11.9], [1.106, 8.886, 6.036], [8.322, 5.571, 12.071], [4.436, 5.568, 5.637], [0.708, 10.421, 5.576], [0.72, 2.894, 9.681], [4.964, 9.688, 5.636], [10.241, 6.297, 6.431], [1.336, 2.779, 5.533], [7.88, 9.469, 12.866], [4.445, 5.149, 11.215], [8.3, 0.033, 11.595], [3.734, 2.326, 11.562], [9.669, 0.332, 10.803], [3.327, 6.188, 11.767], [9.454, 4.877, 9.829], [2.011, 4.146, 6.165], [0.038, 9.467, 10.631], [1.316, 8.785, 7.663], [4.153, 4.334, 8.117], [2.212, 2.69, 11.869], [5.995, 3.208, 6.108], [0.04, 7.7, 5.653], [4.352, 5.691, 7.258], [10.456, 6.805, 11.249], [9.555, 8.736, 12.925], [7.597, 3.036, 6.002], [9.241, 5.176, 5.764], [2.948, 10.249, 9.192], [0.731, 2.803, 11.292], [7.273, 6.64, 11.353], [9.753, 3.099, 7.474], [7.3, 8.012, 12.149], [5.626, 4.54, 5.243], [3.855, 8.33, 7.557], [4.02, 8.399, 5.928], [4.667, 7.1, 5.192], [5.421, 1.825, 5.504], [1.115, 1.322, 7.684], [5.386, 10.379, 10.312], [2.792, 3.655, 7.519], [5.012, 0.698, 7.854], [2.661, 8.774, 8.58], [3.067, 4.83, 5.123], [4.58, 3.676, 11.924], [8.626, 5.834, 8.819], [3.85, 0.098, 18.224], [0.577, 2.65, 18.134], [2.235, 1.953, 23.875], [4.002, 7.822, 18.301], [3.999, 9.252, 19.752], [2.376, 6.719, 16.374], [7.485, 8.35, 23.448], [2.233, 5.764, 22.353], [0.484, 8.352, 23.451], [0.485, 3.1, 23.45], [7.485, 6.877, 22.06], [9.22, 0.245, 20.16], [0.484, 9.602, 21.866], [0.573, 0.151, 18.215], [0.485, 1.629, 22.061], [5.736, 7.205, 23.874], [0.485, 4.352, 21.868], [5.795, 6.704, 18.502], [9.232, 9.644, 23.822], [0.456, 7.905, 18.197], [2.289, 5.504, 20.208], [3.914, 5.263, 18.123], [9.234, 1.953, 23.874], [2.222, 2.936, 20.083], [3.985, 8.35, 23.452], [7.484, 1.628, 22.06], [5.555, 1.479, 18.476], [5.734, 5.764, 22.352], [5.793, 8.212, 19.991], [8.044, 10.264, 17.9], [5.651, 5.481, 20.194], [5.492, 6.583, 16.39], [2.234, 7.204, 23.877], [9.236, 8.165, 19.991], [5.733, 0.515, 22.35], [9.234, 7.203, 23.876], [5.809, 0.227, 20.051], [2.203, 8.241, 19.992], [3.982, 4.35, 21.869], [0.437, 9.285, 19.736], [7.484, 9.601, 21.865], [2.144, 6.774, 18.493], [3.982, 9.6, 21.867], [3.91, 4.4, 15.144], [2.232, 9.645, 23.825], [2.234, 0.515, 22.351], [0.485, 6.878, 22.061], [9.234, 0.516, 22.349], [5.734, 1.954, 23.875], [5.734, 4.396, 23.827], [6.075, 0.932, 16.443], [9.226, 5.406, 20.184], [7.484, 3.1, 23.451], [3.984, 1.628, 22.062], [0.568, 5.369, 18.284], [3.984, 6.877, 22.064], [7.482, 4.351, 21.867], [2.231, 4.395, 23.828], [7.484, 3.967, 19.763], [9.235, 5.764, 22.352], [7.581, 9.227, 19.698], [9.28, 2.91, 19.911], [7.401, 5.226, 18.236], [2.207, 1.457, 18.679], [3.943, 4.071, 19.766], [9.234, 4.394, 23.824], [2.229, 0.248, 20.269], [9.347, 1.47, 18.431], [5.735, 9.646, 23.824], [0.47, 4.078, 19.765], [9.235, 6.595, 18.279], [3.984, 3.1, 23.452], [9.378, 6.377, 16.398], [3.885, 2.606, 18.171], [6.688, 3.708, 15.924], [7.527, 6.85, 14.803], [7.472, 7.79, 18.172], [7.979, 9.725, 14.514], [5.643, 2.953, 19.971], [3.895, 5.688, 16.256], [0.335, 8.624, 15.596], [7.423, 2.381, 18.348], [7.728, 0.278, 16.142], [7.042, 2.62, 10.065], [8.923, 1.556, 16.245], [4.331, 9.238, 15.812], [0.65, 4.319, 15.74]]}, "structure_after_r2SCAN": {"cell_angstrom": [10.5, 10.5, 29.0], "elements": "O O O O O Si O Si O O O O Si O Si O Si O Si O O O O Si O Si Si Si O Si O O O Si O Si Si O Si Si O O Si O O Si O Si O O O O O O O Si Si O O O O Si O O O O O O Si O O Si O O O O Hf O Hf Hf Hf Hf O O O O O O O Hf O O O O O O Hf O Hf Hf O O O O O O Hf O O O O Hf O Hf O O O Hf O Hf O O O O Hf O O O O O Hf Hf Hf O O Hf Hf O O Hf O Hf Hf Hf O O Rb Rb O O O Ti Rb O Ti Rb O Rb Rb", "tags": "111010001010100110011111111010010001111111010010001100111010000001000010112111222221212221211121221211112122112121212222221122122212111112112112111111111111111", "positions_angstrom": [[3.933, 2.005, 9.982], [2.684, 7.795, 9.869], [5.973, 5.617, 11.296], [7.817, 4.798, 7.889], [0.007, 3.99, 11.992], [1.522, 1.25, 6.139], [5.402, 3.393, 7.632], [4.64, 0.647, 6.27], [6.382, 10.14, 12.751], [2.52, 8.545, 5.319], [4.07, 4.775, 9.647], [1.077, 5.396, 6.619], [4.341, 0.586, 9.298], [9.558, 6.74, 7.85], [8.636, 4.002, 6.733], [9.493, 0.959, 9.236], [3.032, 7.749, 11.468], [3.071, 0.876, 6.024], [10.462, 2.067, 8.492], [4.202, 8.753, 11.944], [1.729, 8.209, 12.323], [7.725, 6.783, 9.763], [4.219, 0.944, 12.335], [9.843, 5.291, 11.297], [10.356, 1.342, 11.641], [0.224, 8.175, 11.681], [5.079, 10.116, 11.874], [1.106, 8.886, 6.036], [8.423, 5.579, 12.037], [4.436, 5.568, 5.637], [0.708, 10.421, 5.576], [0.726, 2.85, 9.696], [4.964, 9.688, 5.636], [10.241, 6.297, 6.431], [1.336, 2.779, 5.533], [7.909, 9.244, 12.712], [4.463, 5.086, 11.188], [8.369, -0.224, 11.427], [3.685, 2.274, 11.597], [9.726, 0.169, 10.67], [3.458, 6.208, 11.776], [9.471, 4.852, 9.786], [2.011, 4.146, 6.165], [0.174, 9.351, 10.519], [1.316, 8.785, 7.663], [4.153, 4.334, 8.117], [2.149, 2.546, 11.929], [5.995, 3.208, 6.108], [0.04, 7.7, 5.653], [4.352, 5.691, 7.258], [10.705, 6.629, 11.135], [9.504, 8.4, 12.644], [7.597, 3.036, 6.002], [9.241, 5.176, 5.764], [2.963, 10.246, 9.173], [0.696, 2.681, 11.3], [7.289, 6.535, 11.32], [9.753, 3.099, 7.474], [7.095, 7.885, 12.113], [5.626, 4.54, 5.243], [3.855, 8.33, 7.557], [4.02, 8.399, 5.928], [4.667, 7.1, 5.192], [5.421, 1.825, 5.504], [1.115, 1.322, 7.684], [5.401, 10.365, 10.283], [2.792, 3.655, 7.519], [5.012, 0.698, 7.854], [2.661, 8.774, 8.58], [3.067, 4.83, 5.123], [4.514, 3.634, 11.915], [8.626, 5.834, 8.819], [4.103, -0.757, 18.012], [0.843, 1.798, 17.933], [2.47, 1.044, 23.648], [4.259, 6.969, 18.062], [4.247, 8.377, 19.542], [2.631, 5.885, 16.132], [7.72, 7.441, 23.221], [2.469, 4.855, 22.125], [0.72, 7.442, 23.223], [0.72, 2.191, 23.223], [7.72, 5.968, 21.833], [9.448, -0.662, 19.906], [0.719, 8.693, 21.638], [0.819, -0.717, 17.984], [0.721, 0.72, 21.833], [5.971, 6.296, 23.647], [0.72, 3.443, 21.64], [6.02, 5.828, 18.3], [9.468, 8.735, 23.594], [0.687, 7.032, 17.95], [2.523, 4.613, 19.961], [4.111, 4.403, 17.867], [9.469, 1.044, 23.646], [2.462, 2.04, 19.9], [4.221, 7.441, 23.224], [7.719, 0.718, 21.832], [5.77, 0.66, 18.287], [5.969, 4.855, 22.125], [6.044, 7.316, 19.768], [8.274, 9.436, 17.589], [5.85, 4.6, 19.956], [5.744, 5.616, 16.13], [2.47, 6.294, 23.649], [9.454, 7.273, 19.721], [5.969, -0.394, 22.122], [9.47, 6.294, 23.648], [6.061, -0.67, 19.796], [2.443, 7.344, 19.74], [4.218, 3.441, 21.642], [0.676, 8.399, 19.51], [7.719, 8.692, 21.637], [2.385, 5.897, 18.27], [4.218, 8.691, 21.64], [3.984, 3.552, 14.814], [2.467, 8.736, 23.597], [2.469, -0.394, 22.123], [0.72, 5.969, 21.834], [9.47, -0.394, 22.122], [5.97, 1.045, 23.648], [5.969, 3.487, 23.599], [6.23, 0.32, 16.223], [9.478, 4.518, 19.946], [7.72, 2.19, 23.223], [4.22, 0.719, 21.834], [0.806, 4.51, 18.05], [4.219, 5.967, 21.837], [7.718, 3.442, 21.64], [2.467, 3.486, 23.6], [7.735, 3.071, 19.577], [9.47, 4.855, 22.124], [7.808, 8.36, 19.458], [9.547, 2.028, 19.724], [7.65, 4.372, 18.083], [2.454, 0.595, 18.496], [4.165, 3.204, 19.549], [9.469, 3.484, 23.596], [2.467, -0.668, 20.034], [9.636, 0.635, 18.252], [5.97, 8.736, 23.596], [0.73, 3.215, 19.556], [9.467, 5.703, 18.088], [4.22, 2.19, 23.224], [9.53, 5.419, 16.172], [4.095, 1.767, 17.96], [7.441, 3.217, 15.798], [7.747, 6.68, 14.972], [7.688, 6.942, 17.887], [8.08, 9.366, 14.319], [5.871, 2.083, 19.761], [4.106, 4.778, 15.996], [0.607, 7.75, 15.466], [7.684, 1.501, 18.173], [7.916, -0.24, 16.012], [7.279, 2.375, 12.159], [9.23, 0.943, 16.094], [4.481, 8.433, 15.728], [0.93, 3.396, 15.587]]}, "run_times": ["melt and quench of 2 cells with the learned potential PET-MAD, 64 runs (159 atoms): 2,963 to 5,869 s each on 4 vCPUs (AMD EPYC, Intel Xeon).", "r²SCAN relaxation, 126 runs (159 atoms): 98 to 1,283 s each on 16 vCPUs (AMD EPYC, Intel Xeon).", "HSE06 single point, 4 runs (159 atoms): 597 to 708 s each on 16 vCPUs (AMD EPYC)."]}